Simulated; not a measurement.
{"subject": "Diffusion of one Co adatom on Ru(0001) with Pd in a quarter of its top layer", "series": ["Adatoms on Ru(0001) with Pd in a quarter of its top layer, in which the adatom changes", "Co adatoms on Ru(0001), with a solute in a quarter of its top layer, in which the solute changes"], "substrate": "The cell has Pd₄Ru₆₀ and one adatom, in 10.79 × 10.79 Å at 60°, and is 21.9 Å high. It was cut from the hcp crystal (a = 2.697 Å in r²SCAN+rVV10, and r²SCAN+rVV10's c/a of 1.577), with close-packed rows along x, and its lowest 32 atoms are held. The added element's arrangement is a chosen model, p(2×2), and wasn't compared with others, such as mixed, clustered or misfitted ones. The clean slab was relaxed in each semilocal method, also from one random shake, which found nothing lower by over 0.02 eV. No other reconstruction was tried, whatever the real face does.", "method": {"r²SCAN+rVV10": "Plane-wave PAW in the DFT code, with a cutoff of 510 eV (the middle of a smooth one), 3 × 3 k-points centred on Γ, Gaussian smearing of 0.15 eV extrapolated to zero, and a dipole correction. Spin is collinear, with a free moment. Each site and saddle is converged to 0.03 eV/Å on DFT's own forces, and each saddle's DFT curvature along its path is negative or nearly zero, unless a doubt says otherwise. Forces had an SCF tolerance of 1e-6 eV an atom, which is looser than the default. Each energy had the default, and the program's search for lower electronic states.", "PBEsol": "Converged in the same way at its own lattice constant (-0.2%), with a cutoff of 420 eV. Its points began at r²SCAN+rVV10's, and it had no search of its own for other sites or paths.", "RPBE": "Converged in the same way at its own lattice constant (+1.4%), with a cutoff of 420 eV. Its points began at r²SCAN+rVV10's, and it had no search of its own for other sites or paths.", "search": "The learned potential PET-OMat-S v1.0.0, corrected to this case's 12 r²SCAN+rVV10 points, proposed the structures. From 9 unlike places it found 3 sites and traced 2 paths between sites, and 5 exchanges with one surface atom, of which DFT followed the lowest if it came within about 0.6 eV of the hops. Every energy here is DFT's, but which sites a saddle joins, and the stability of each point in other directions, rest on that corrected potential. An exchange that DFT didn't follow can still end far below the adatom's lowest site.", "left_out": "The energies have no zero-point or thermal part, and no spin–orbit coupling. The cell is neutral, and the surface has no defects but those named."}, "known_errors": ["No measurement on a strained, capped, alloyed or partly covered metal was compared. Against 87 measured barriers on flat faces, mostly of metals, r²SCAN+rVV10's median error is 26% (0.08 eV), more often too high than too low, which misses our mark of 20%. Between cases that share an adatom or a substrate and differ by over 0.1 eV, it has the right order in 169 of 186 pairs, with a mean error of 47% of the mean difference. The measurements have errors too, and those of different laboratories sometimes differ severalfold. On the 67 that all three have, the median errors are 25% in r²SCAN+rVV10, 26% in PBEsol and 19% in RPBE.", "Against 26 measured adsorption energies of metal atoms, nearly all on metals, r²SCAN+rVV10's median error is 26% (0.53 eV; always guessing the measured median gives 15%), and it binds too strongly in 21. That misses our mark of 10%.", "A harder search from other starts, begun on another potential, was made for 24 random cases of this sort. It changed none of 31 barriers by over 0.03 eV, and 2 more had a value in only one of the searches. Rearranged structures are only met by chance, and it met one over 0.1 eV below the usual search's lowest in 1 of those cases. In one its lowest site was 1.6 eV (20%) higher.", "In 15 random cases on flat metals, two more layers with a finer k-mesh and more vacuum changed barriers by a mean of 0.01 eV (2% of their mean size) and at most 0.03 eV, and adsorption energies by a mean of 0.04 eV (1% or less of their mean size) and at most 0.14 eV. In 1 case the larger cell gave no barrier. In one more the two cells' lowest sites were unlike structures, 2.8 eV apart.", "In 11 random cases on flat metals, a wider cell changed barriers by a mean of 0.01 eV (3% of their mean size) and at most 0.07 eV, and adsorption energies by a mean of 0.04 eV (1% of their mean size) and at most 0.11 eV. In one more the two cells' lowest sites were unlike structures, 1.1 eV apart."], "meanings": "An adsorption energy is from the clean slab and the free atom, and is negative where the atom binds. A barrier for hopping is the highest saddle on the lowest route that was found from the adatom's lowest site to a copy of it, less that site's energy. A structure counts as rearranged, and not as a site, if an atom of the slab has left its place, or if the adatom lies over 2 Å below where it would touch the slab from above (by covalent radii).", "energies_eV": {"barrier for hopping, in the easiest direction": {"r²SCAN+rVV10": 0.494, "PBEsol": 0.884, "RPBE": 0.718}, "adsorption energy": {"r²SCAN+rVV10": -4.024, "PBEsol": -4.892, "RPBE": -3.592}}, "agreement_between_methods": ["The barrier for hopping spans 0.390 eV among these 3 methods, or 56% of their mean size.", "The adsorption energy spans 1.300 eV among these 3 methods, or 31% of their mean size.", "They agree on the sign of each energy that more than one of them gives."], "rates_per_second": {"about": "At 25, 100, 250 and 400 °C, for crossing one copy of that saddle from the site that its barrier counts from, by transition-state theory with no tunnelling or recrossing. Every method takes r²SCAN+rVV10's prefactors, which treat the adatom alone, on a held slab, as a quantum harmonic oscillator. The prefactors haven't been checked against measurements, and an error of 0.1 eV in a barrier changes a rate 49-fold at 25 °C and 5.6-fold at 400 °C.", "hopping, in the easiest direction": {"prefactor": "2.9e12, 2.9e12, 2.9e12, 2.9e12 (from vibrations of 3.4, 3.4 and 5.6 THz at the site, and 3.7 and 6.2 THz across the saddle)", "r²SCAN+rVV10": "1.3e4, 6.2e5, 5.0e7, 5.8e8", "PBEsol": "3.3e-3, 3.3e0, 8.8e3, 7.0e5", "RPBE": "2.1e0, 5.8e2, 3.5e5, 1.2e7", "fastest_over_slowest": "3.9e6, 1.9e5, 5.7e3, 8.3e2"}}, "routes_in_r²SCAN+rVV10": {"barrier for hopping, in the easiest direction": "Routes of this height span the whole plane. On the corrected potential one of them has 2 moves, of 2.7 and 2.7 Å, and advances by (-2.7, 4.7) Å."}, "sites_and_saddles_in_r²SCAN+rVV10": {"lowest site": {"place": "an hcp hollow (above an atom of the second layer)", "nearest_neighbours_A": "3 Ru at 2.41", "height_over_the_clean_slab's_outermost_atom_A": 1.58, "most_displaced_atom_of_the_slab": "Ru, by 0.11 Å", "adatom's_Bader_charge_e": 0.22, "adatom's_Hirshfeld_moment_muB": 2.18, "cell's_moment_muB": 2.52, "change_in_the_work_function_eV": -0.37, "atoms_around_the_adatom_A": "Co 0.00 0.00 0.00; Ru 1.45 -0.84 -1.73; Ru 0.00 1.67 -1.73; Ru -1.45 -0.84 -1.73; Pd 2.69 1.56 -1.56; Pd 0.00 -3.11 -1.56; Pd -2.69 1.56 -1.56; Ru 0.00 0.00 -3.80"}, "saddle of the hop": {"energy_over_the_lowest_site_eV": 0.494, "place": "0.2 Å from a bridge", "nearest_neighbours_A": "1 Ru at 2.34, 1 Pd at 2.46", "height_over_the_clean_slab's_outermost_atom_A": 1.83, "most_displaced_atom_of_the_slab": "Pd, by 0.07 Å", "adatom's_Bader_charge_e": 0.3, "adatom's_Hirshfeld_moment_muB": 2.27, "cell's_moment_muB": 2.43, "change_in_the_work_function_eV": -0.47, "adatom's_rough_share_of_the_motion_along_the_path": 0.98, "atoms_around_the_adatom_A": "Co 0.00 0.00 0.00; Ru -0.57 0.98 -2.04; Pd 0.84 -1.42 -1.83; Ru -1.87 -1.35 -1.98; Ru 2.13 0.95 -1.97; Ru -3.25 0.97 -2.00; Ru 0.80 3.31 -2.00; Ru -0.54 -0.60 -4.09"}, "other site 1": {"energy_over_the_lowest_site_eV": 0.259, "place": "0.4 Å from a bridge", "nearest_neighbours_A": "2 Ru at 2.40, 1 Pd at 2.60", "height_over_the_clean_slab's_outermost_atom_A": 1.73, "most_displaced_atom_of_the_slab": "Ru, by 0.09 Å", "adatom's_Bader_charge_e": 0.28, "adatom's_Hirshfeld_moment_muB": 2.29, "cell's_moment_muB": 2.96, "change_in_the_work_function_eV": -0.43, "atoms_around_the_adatom_A": "Co 0.00 0.00 0.00; Ru 1.04 -1.04 -1.89; Ru -0.38 1.42 -1.89; Pd -1.71 -0.99 -1.69; Ru 2.30 1.33 -1.88; Ru -0.38 -3.33 -1.90; Ru -3.08 1.34 -1.90; Ru -0.37 -0.21 -3.97; Pd 1.00 3.70 -1.72; Pd 3.70 -0.98 -1.72"}}, "clean_surface": {"work_function_eV": {"r²SCAN+rVV10": 5.09, "PBEsol": 5.14, "RPBE": 4.81}, "top_layer's_d_band_centre_from_the_Fermi_level_eV": {"r²SCAN+rVV10": {"Pd": -2.82, "Ru": -1.56}}}, "free_atom": {"moment_muB": {"r²SCAN+rVV10": 3.0, "PBEsol": 3.0, "RPBE": 3.0}}, "run_times": ["r²SCAN+rVV10 relaxation of a bulk metal in the DFT code (2 atoms): 12 s on 8 vCPUs (AMD EPYC).", "r²SCAN+rVV10 relaxation of a clean slab (64 atoms): 630 s on 16 vCPUs (AMD EPYC).", "search for sites and paths on the learned potential PET-OMat-S v1.0.0 (65 atoms): 174 s on 8 vCPUs (AMD EPYC).", "r²SCAN+rVV10 single points that steer the search in the DFT code, 3 runs (65 atoms): 20 to 25 s each on one H100.", "search for sites and paths on the learned potential PET-OMat-S v1.0.0, corrected to the DFT points so far, 2 runs (65 atoms): 102 to 150 s each on 8 vCPUs (AMD EPYC, Intel Xeon).", "r²SCAN+rVV10 points that settle a minimum, and its search for lower states, in the DFT code, 2 runs (65 atoms): 42 to 48 s each on one H100.", "r²SCAN+rVV10 points that settle a saddle, and its search for lower states, in the DFT code (65 atoms): 78 s on one H100.", "r²SCAN+rVV10 single point of a clean slab, with the search for lower states, in the DFT code (64 atoms): 50 s on one H100.", "r²SCAN+rVV10 states of a free atom in the DFT code (1 atoms): 152 s on 8 vCPUs (AMD EPYC).", "r²SCAN+rVV10 single points for the adatom's vibrations in the DFT code, 2 runs (65 atoms): 44 to 63 s each on one H100.", "PBEsol relaxation of a bulk metal in the DFT code (2 atoms): 8 s on 8 vCPUs (AMD EPYC).", "PBEsol relaxation of a clean slab, 2 runs (64 atoms): 32 to 253 s each on 16 vCPUs (AMD EPYC, Intel Xeon).", "PBEsol single point of a clean slab, with the search for lower states, in the DFT code (64 atoms): 297 s on 16 vCPUs (AMD EPYC).", "PBEsol states of a free atom in the DFT code (1 atoms): 26 s on 8 vCPUs (AMD EPYC).", "PBEsol points that settle a minimum, and its search for lower states, in the DFT code, 2 runs (65 atoms): 28 to 31 s each on one H100.", "PBEsol points that settle a saddle, and its search for lower states, in the DFT code (65 atoms): 37 s on one H100.", "RPBE relaxation of a bulk metal in the DFT code (2 atoms): 8 s on 8 vCPUs (AMD EPYC).", "RPBE relaxation of a clean slab, 2 runs (64 atoms): 27 to 249 s each on 16 vCPUs (AMD EPYC, Intel Xeon).", "RPBE single point of a clean slab, with the search for lower states, in the DFT code (64 atoms): 277 s on 16 vCPUs (Intel Xeon).", "RPBE states of a free atom in the DFT code (1 atoms): 30 s on 8 vCPUs (AMD EPYC).", "RPBE points that settle a minimum, and its search for lower states, in the DFT code, 2 runs (65 atoms): 29 to 49 s each on one H100.", "RPBE points that settle a saddle, and its search for lower states, in the DFT code (65 atoms): 67 s on one H100."]}